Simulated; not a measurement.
{"material": "amorphous Sn₆₇Al₃₃ oxide", "nominal_atomic_percent": {"Al": 11.64, "O": 64.73, "Sn": 23.63}, "how_its_cells_were_made": "The learned potential PET-MAD-S 1.6 cooled 6 melts of about 102 atoms (starting temperature 3400 to 4000 K) at 75 to 88 K/ps, with its pressure corrected to DFT's, to 45% of their starting temperature, and then to 300 K in a few ps. VASP, in r²SCAN+rVV10 without spin, then relaxed each glass's atoms and volume at 0 K. Springs kept the hot anions from pairing. So fast a quench leaves more disorder than a real glass has, and the composition may really crystallise or unmix.", "cell": "Number 1 of 6. One cell's values scatter about the glass's.", "atoms_in_the_cell": {"Al": 12, "O": 66, "Sn": 24}, "structure": {"method": "A learned potential's quench, last relaxed in r²SCAN+rVV10 by our DFT code.", "cubic_cell_side_angstrom": 10.732, "positions_angstrom": {"Al": [[5.0, 2.24, 2.1], [6.35, 8.62, 3.86], [5.91, 1.17, 7.79], [8.84, 4.18, 3.75], [3.58, 6.66, 9.5], [5.88, 7.89, 0.44], [0.63, 3.58, 2.79], [2.37, 5.21, 7.24], [10.01, 1.03, 2.68], [4.64, 10.62, 5.6], [7.83, 6.57, 8.87], [0.67, 1.01, 8.95]], "O": [[1.08, 1.8, 2.58], [3.04, 8.72, 2.72], [4.71, 1.47, 9.11], [9.96, 7.87, 1.54], [9.73, 4.52, 5.5], [0.2, 10.16, 2.22], [1.2, 3.15, 4.8], [6.86, 8.15, 8.09], [10.09, 10.41, 8.96], [6.06, 1.01, 5.97], [4.73, 2.77, 3.81], [5.89, 0.75, 1.71], [3.83, 2.59, 0.8], [8.05, 8.36, 4.2], [9.24, 7.68, 8.69], [7.61, 5.55, 4.03], [8.95, 0.63, 1.25], [10.7, 5.95, 9.99], [2.9, 4.99, 10.4], [5.52, 4.41, 9.65], [3.5, 1.0, 2.67], [0.38, 7.91, 4.08], [0.82, 1.36, 7.17], [0.34, 4.02, 1.0], [5.35, 10.05, 4.07], [5.27, 4.97, 5.61], [8.28, 4.72, 9.38], [3.56, 9.17, 6.03], [1.55, 6.51, 1.72], [1.98, 2.49, 9.71], [5.11, 10.28, 7.58], [9.55, 7.25, 5.99], [0.73, 8.65, 7.12], [7.39, 0.65, 8.73], [10.2, 2.58, 9.13], [2.02, 5.81, 5.67], [0.97, 8.67, 10.52], [3.21, 0.95, 5.58], [5.91, 7.75, 5.43], [4.31, 6.99, 0.36], [5.62, 9.62, 10.54], [2.43, 3.98, 2.75], [8.91, 2.24, 6.76], [8.49, 10.11, 6.38], [2.22, 10.69, 8.52], [3.78, 8.38, 8.9], [7.36, 5.74, 7.31], [6.52, 2.88, 7.67], [8.16, 9.44, 10.44], [8.5, 4.93, 1.66], [0.63, 0.74, 10.73], [5.96, 8.48, 2.13], [3.24, 10.46, 0.52], [4.77, 5.86, 2.91], [0.62, 10.44, 5.0], [10.48, 5.2, 3.25], [6.04, 3.7, 1.85], [3.61, 3.97, 7.71], [0.88, 4.31, 7.71], [7.45, 3.07, 4.31], [6.98, 6.65, 10.49], [9.75, 2.77, 3.16], [8.96, 0.3, 3.99], [7.41, 2.47, 10.53], [4.62, 6.34, 7.98], [2.1, 6.47, 8.48]], "Sn": [[0.24, 6.14, 5.02], [4.96, 8.19, 7.22], [4.45, 9.96, 2.15], [2.81, 2.26, 4.11], [3.29, 5.55, 1.69], [5.61, 4.65, 7.48], [7.2, 0.45, 0.23], [3.87, 3.26, 9.63], [10.1, 9.85, 0.33], [2.19, 1.37, 0.98], [8.38, 9.55, 8.32], [1.82, 10.27, 6.55], [1.16, 8.4, 2.28], [0.04, 2.99, 6.41], [9.76, 9.25, 4.99], [3.97, 10.27, 9.4], [0.53, 7.7, 8.85], [0.7, 4.1, 9.77], [8.27, 2.75, 8.72], [7.87, 1.35, 5.27], [5.85, 4.45, 3.84], [7.67, 6.75, 5.6], [7.08, 4.51, 0.32], [10.22, 5.93, 1.27]]}}, "density": {"method": "The volume that VASP's r²SCAN+rVV10 gave after the learned potential's quench.", "known_error": "It was 4% from the measured density (root mean square) in 45 oxide glasses and dense films.", "g_per_cm3": 5.68}, "thermal_conductivity": {"method": "Calculated by the harmonic theory of Allen and Feldman, in r²SCAN+rVV10 without spin, by our plane-wave PAW DFT code. That relaxed the cell's atoms again at its volume, to 0.003 eV/Å, and found its force constants by perturbation theory, at 500 eV and Γ. They were interpolated to 4×4×4 wavevectors, with the long-ranged forces of the Born charges. A mode's diffusivity sums its couplings to the others by the heat flux, and we gave that sum's delta function a Gaussian's standard deviation of 1.3 meV, which is four spacings of the lower half of the modes. The modes have Bose–Einstein statistics, and the structure is frozen at every temperature. Anharmonicity, the long free paths of sound waves, any electrons' heat and a film's interfaces are left out.", "known_error": "It usually reads low, and it failed its check on films. For about 55 bulk oxide glasses at room temperature, it gave a median 0.8 of the measured value, and 0.65 to 1.1 for eight in ten. About a quarter of those were measured as diffusivities, which we multiplied by our own heat capacities. For 19 oxide and nitride films the median was 0.8 too, but that range was 0.5 to 1.6, and it predicted the changes between one laboratory's films no better than assuming none. In–Zn and In–Ga–Zn oxides read 0.45 to 0.75, and no oxide of Hf or Zr could be checked. Other temperatures are nearly unchecked, and the cold values can be much lower still, as Si₃N₄'s was at 100 K.", "at_300_k_w_per_m_k": 0.821, "along_x_y_and_z_at_300_k_w_per_m_k": [0.832, 0.82, 0.811], "by_temperature_w_per_m_k": {"100 K": 0.401, "150 K": 0.557, "200 K": 0.673, "250 K": 0.759, "300 K": 0.821, "400 K": 0.9, "500 K": 0.945, "600 K": 0.972}}, "dielectric_response": {"method": "Perturbation theory in r²SCAN+rVV10 by our DFT code, on a shifted 2×2×2 mesh, with the ions' part from the harmonic modes at Γ. One soft mode can dominate that part in a cell.", "known_error": "These weren't themselves checked against measurements. In 356 oxide cells both constants were a median 2% above those of a method in VASP, whose static constant erred by about 25% against measured oxides. That one was 1.6 to 1.8 times too high for five of nine films with much La or Zr, and only 0.4 to 0.6 of the four highest measured constants, those of Nb₂O₅, SrTa₂O₆, LaLuO₃ and a bismuth borate.", "electronic_dielectric_constant": 3.79, "static_dielectric_constant": 13.3, "mean_born_charges_e": {"Al": 2.97, "O": -2.01, "Sn": 4.04}}, "run_times": ["r²SCAN+rVV10 relaxation, perturbation theory with a field and Allen–Feldman sums in our DFT code (102 atoms): 551 s on 16 vCPUs (AMD EPYC)."]}